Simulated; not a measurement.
{"formula": "MoNi2Rh", "space_group": "I-4m2", "property": "relaxed structure and formation energy", "method": {"name": "r²SCAN", "program": "dft", "known_error": "On alloys and other crystals with few anions or none in our tests, it missed measured formation enthalpies by 0.05 eV per atom and volumes by 1.5% on average. Its competing phases and elements may have used any of our builds. Put on one zero, their energies agreed within 0.13 meV per atom in nine of ten, but about one magnetic run in fifty ended in another state."}, "notes": ["A learned potential took the relaxation's first steps, and DFT finished it. No distortion of lower symmetry was looked for, except any that an order of spins or orbitals brings, so the crystal may be unstable against one.", "The hull is built from a list of measured and predicted phases of these elements, in the same method. Most of those were relaxed by a learned potential and then loosely by DFT, which in a few left the potential's cell as it was.", "In our tests the cohesive energies of 22 transition metals missed by 0.4 eV per atom on average, and a compound carries its elements' errors in proportion.", "The states at the Fermi level are averaged over about 0.1 eV.", "A label such as Ni1 counts that element's sites, in the structure's order.", "The formation energy is relative to bcc Mo, ferromagnetic fcc Ni and fcc Rh."], "values": {"formation_energy_eV_per_atom": -0.107, "energy_above_hull_meV_per_atom": 25, "cohesive_energy_eV_per_atom": 5.2, "band_gap_eV": 0.0, "states_at_fermi_level_per_eV_per_atom": 0.78, "unenhanced_sommerfeld_coefficient_mJ_per_K2_per_mol_of_atoms": 1.84, "density_g_per_cm3": 10.53, "volume_Å3_per_atom": 12.46, "magnetic_order": "none", "dimensions_of_bonding": 3, "is_polar": false, "nearest_neighbours_Å": {"Mo–Ni": 2.58, "Ni–Rh": 2.58}, "neighbours": {"Mo": "8 Ni (4 at 2.58 and 4 at 2.61 Å) and 4 Rh at 2.61 Å [cuboctahedron]", "Ni1": "4 Mo at 2.58 Å, 4 Ni at 2.61 Å and 4 Rh at 2.61 Å [cuboctahedron]", "Ni2": "4 Rh at 2.58 Å, 4 Mo at 2.61 Å and 4 Ni at 2.61 Å [cuboctahedron]", "Rh": "8 Ni (4 at 2.58 and 4 at 2.61 Å) and 4 Mo at 2.61 Å [cuboctahedron]"}, "shortest_distances_of_other_pairs_Å": {"Mo–Mo": 3.65, "Rh–Rh": 3.65}, "lowest_mixture_of_other_formulas": [{"formula": "MoNi3", "space_group": "Pmmn", "share_of_atoms": 0.5, "formation_energy_eV_per_atom": -0.054, "structure_is_from": "the Materials Project"}, {"formula": "MoNiRh2", "space_group": "Pmmn", "share_of_atoms": 0.5, "formation_energy_eV_per_atom": -0.209, "structure_is_from": "Alexandria"}], "energy_above_that_mixture_meV_per_atom": 24}, "structure": {"cell": {"a": 3.649, "c": 7.488}, "sites": [["Mo", "2a", 0, 0, 0], ["Ni", "2b", 0, 0, 0.5], ["Ni", "2c", 0, 0.5, 0.25], ["Rh", "2d", 0, 0.5, 0.75]], "relaxed_in": "r²SCAN", "before_relaxation": {"source": "a calculated one from the Alexandria database", "space_group": "I-4m2", "cell": {"a": 3.691, "c": 7.566}, "sites": [["Mo", "2a", 0, 0, 0], ["Ni", "2b", 0, 0, 0.5], ["Ni", "2c", 0, 0.5, 0.25], ["Rh", "2d", 0, 0.5, 0.75]]}}, "notes_on_the_results": {"notes": ["The crystal lies 25 meV per atom above another structure of this formula, one built by analogy with a form of MoNi₂Ir, in space group Pnma. That structure has a formation energy of −0.133 eV per atom and 12.4 Å³ per atom, and is listed with 16 atoms in its primitive cell. On its own mesh of k-points, that structure's gap is zero in r²SCAN.", "No lower state came from starting with parallel or opposed spins."]}, "run_times": {"relaxation_and_ground_state": ["The learned potential PET-OMat, first guess at the structure, which DFT may not use (4 atoms): 9 s on 4 vCPUs (AMD EPYC).", "r²SCAN single point, 17 runs: from 9 s (4 atoms, 600 k-points, light settings) to 62 s (8 atoms, 300 k-points, spin-polarised, light settings) on 4 vCPUs (Intel Xeon), summing to 6.9 min.", "r²SCAN relaxation (4 atoms, 800 k-points, 5 steps): 13 s on 4 vCPUs (Intel Xeon).", "r²SCAN relaxation (4 atoms, 4,500 k-points, 4 steps): 7 s on 16 vCPUs (AMD EPYC).", "r²SCAN single point with band energies (4 atoms, 864 k-points, bands at 336 k-points): 27 s on 4 vCPUs (Intel Xeon).", "Together these used 33 vCPU-minutes."]}}